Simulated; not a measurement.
{"formula": "BaTiO3", "space_group": "P4mm", "property": "point defect", "of": {"defect": "Cl on O's site", "site": ["O", "1b", 0.5, 0.5, 0.0391]}, "method": {"name": "HSE06 supercell at one k-point, with the atoms relaxed from where r²SCAN left them after a search in PBEsol, and corrected for its size, with r²SCAN's changes of energy in a larger supercell of 130 atoms", "program": "VASP 6.6.1, with our DFT code for the band gap and the permittivities, and pydefect 0.10.1 for the correction", "known_error": "Twenty donors' levels were 0.13 eV from measured ones on average, but the eight deeper than 0.1 eV were 0.3 off and the worst 1.2; those tests had no larger supercell and no relaxation in the hybrid."}, "notes": ["Only the nearest neighbours are listed, so longer bonds may be left out. An element's sites are numbered in the order in which the structure lists them.", "In such a compound of Ti, HSE06's gap may be too wide as well as too narrow, and the levels' depths err with it.", "The remaining notes are on the crystal's structure and ground state.", "The gap in r²SCAN is typically 20 to 30% too narrow, by our tests."], "caution": "Some of these results are doubtful; see the notes after them.", "structure": {"cell": {"a": 3.972, "c": 4.113}, "sites": [["Ba", "1a", 0, 0, 0], ["Ti", "1b", 0.5, 0.5, 0.4819], ["O", "1b", 0.5, 0.5, 0.0391], ["O", "2c", 0.5, 0, 0.5222]], "relaxed_in": "r²SCAN", "starting_structure": "a measured one from the Crystallography Open Database"}, "values": {"host_band_gap_eV": 3.35, "stable_charges": [1, 0], "further_charges_may_be_stable": true, "transition_levels": [{"charges": "+1/0", "above_valence_band_eV": 3.13, "below_conduction_band_eV": 0.22}], "capture_of_a_carrier": {"charge_before": 0, "captures": "hole", "zero_phonon_line_eV": 3.13, "relaxation_energy_eV": 0.71, "mean_phonon_energy_meV": 81, "huang_rhys_factor": 8.8, "classical_barrier_to_nonradiative_capture_eV": 2.05, "emission_peak_if_radiative_eV": 2.42, "emission_width_at_300_K_eV": 0.59}}, "ground_state": {"method": "r²SCAN", "program": "our DFT code", "energy_above_hull_meV_per_atom": 0, "magnetic_order": "none"}, "notes_on_the_results": {"notes": ["By its imaginary polar vibration the perfect crystal would distort at 0 K, and these numbers are for the undistorted form.", "Charges from +1 to −1 were calculated, in a supercell of 60 atoms whose images lie 9.8 Å apart. There, at one mean-value k-point, away from Γ, VASP relaxed 13 defect structures with PBEsol, and then, with r²SCAN, the best at each charge that the defect held. A relaxation stops, often at its first step in the second functional, once it is predicted to gain under 4 meV more in the first or 8 meV in the second, and that gain is counted. One that runs out of steps may have up to 50 meV left. The size correction (after Kumagai and Oba) uses a static permittivity taken as 21 to over 200 by axis. In our DFT code's perturbation theory with r²SCAN a polar vibration is imaginary, at 129i cm⁻¹, so the crystal has no static permittivity of its own, and that vibration is taken as real and very soft. Each of two sites of O had its own search through the charges. The numbers here are for the site O1, on which the defect costs least in r²SCAN, to within 0.05 eV, at a charge of +1.", "VASP then relaxed the perfect cell and two of the defect's structures in HSE06, on the same lattice. The perfect cell's atoms moved by up to 0.02 Å, which gained 0.09 eV, and the defect's structures were given the same moves beforehand. The valence-band top is the perfect cell's highest level, moved by r²SCAN's step from its k-point to the true top. The gap of 3.35 eV is HSE06's by our DFT code on r²SCAN's structure, plus the 0.04 eV by which relaxing widened it at the cell's k-point.", "With r²SCAN, VASP also relaxed the states that are stable or nearly so in a larger supercell, of 130 atoms whose images lie 12.6 Å apart, and corrected them likewise. That changed their energies by −0.01 eV at +1. HSE06 wasn't run in that cell, and its energies at those charges are given the same changes.", "As the Fermi level rises through the gap, the defect's charge goes from +1 to 0. (+1/0) lies 3.13 eV above the valence-band top and 0.22 eV below the conduction-band bottom. No negative state was found to be stable in the gap.", "Counting from the valence-band top, the study from r²SCAN's energies, in HSE06's gap of 3.31 eV on r²SCAN's structure, has (+1/0) shallow, under 0.01 eV from the conduction-band bottom by a hydrogen-like model.", "At a charge of +1, it has 2 Ti at 2.38 to 2.41 Å and 4 Ba at 2.89 to 2.93 Å, where O had 2 Ti at 1.79 to 2.33 Å and 4 Ba at 2.82 Å. At a charge of 0, with one unpaired electron and 74% of the atoms' spin on one Ti, it has 2 Ti at 2.39 Å, 4 Ba at 2.92 Å and 2 O at 2.90 Å, where O had 2 Ti at 1.79 to 2.33 Å, 4 Ba at 2.82 Å and 2 O at 2.92 Å.", "The defect's own relaxation in HSE06 gained 0.16 eV at +1 and 0.31 eV at 0.", "At a charge of 0 the defect can capture a hole from the valence-band top, which frees 3.13 eV. The atoms then move, by 1.8 amu^½ Å in mass-weighted distance, and give 0.71 eV to phonons, so the emission peaks at 2.42 eV. Of that relaxation, 0.12 eV is the correction for the cell's size, mostly for the ions' polarisation beyond it. The motion and its forces are only those within the cell. By the forces that set off that motion, the phonons' mean energy is 81 meV, and so the Huang–Rhys factor is 8.8. That makes the band 0.56 eV wide at half its height in the cold, and 0.59 eV at 300 K. The two states' parabolas cross 2.0 eV up, which is the classical barrier to capture without light. Any error in HSE06's gap passes into these energies. Stiff modes rule the phonons' mean energy, so the Huang–Rhys factor is a lower bound. In our one test, HSE06 put the emission of C in GaN 0.6 eV too low.", "At a charge of −1 the extra electrons spread widely from each of the search's usual starting structures that settled in PBEsol, whose conduction band lies too low. So two distorted starting structures were relaxed again at a k-point where that band lies 0.15 eV higher. None gave a settled structure with those electrons localised in the gap. A DX centre isn't ruled out.", "The levels on the other site are only for information, and are from r²SCAN's energies in the first supercell, counted from HSE06's valence-band top. On O2 it costs 0.36 eV more in mid-gap, and has (+1/0) shallow, under 0.01 eV from the conduction-band bottom by a hydrogen-like model.", "Another form of this crystal is 2 meV per atom lower, so this one may be unstable to a distortion that this supercell can't hold."]}, "run_times": {"this_property": ["Our DFT code, r²SCAN single point (5 atoms, 128 k-points): 5 s on 4 vCPUs (AMD EPYC).", "Our DFT code, HSE06 single point (5 atoms, 128 k-points): 11 s on 16 vCPUs (AMD EPYC).", "Our DFT code, r²SCAN single point with band energies (5 atoms, 250 k-points, bands at 4 k-points): 5 s on 4 vCPUs (AMD EPYC).", "Our DFT code, r²SCAN DFPT Γ-point phonons, permittivity and Born charges with their ground state (5 atoms, 250 k-points, further k-points of its own for the field's response): 31 s on 4 vCPUs (Intel Xeon).", "pydefect, finite-size charge corrections, 20 runs: 1 to 3 s each on 4 vCPUs, summing to 49 s.", "Its runs, timed or not, include those on the perfect crystal, and the semilocal search for the defect's structures."]}}